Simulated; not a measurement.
{"formula": "GeSi", "crystal": "ordered SiGe", "space_group": "F-43m", "property": "how much a point defect lowers the lattice thermal conductivity", "of": {"defect": "Nb on Ge's site", "site": "4a (0, 0, 0)", "charge": 1, "unpaired_electrons": 0, "guest's_distance_from_that_site_in_r²SCAN_Å": 0.86, "masses_amu": {"Nb": 92.9, "Ge": 72.6}, "1e20_per_cm3_as_percent_of_the_atoms": 0.21}, "series": ["Defects on Ge's site in ordered SiGe, at a charge of +1, as scatterers of heat", "Nb on Ge's site in ordered SiGe, at each charge, as a scatterer of heat", "Nb on Ge's site in different crystals, at a charge of +1, as a scatterer of heat"], "method": {"programs": "VASP 6.6.1 for the forces, phono3py 4.13 for three-phonon scattering and the Boltzmann equation, FourPhonon 1.3 for four-phonon scattering, and our own scripts for the sum over the three lowest branches, isotope scattering (by Tamura's formula), relaxations, force constants and T-matrix", "steps": ["The defect's spin and starting structure were taken from a separate search of ours in VASP, among several structures. By that search's energies in r²SCAN, set against HSE06's band edges, this is its stable charge for Fermi levels from 0 to 0.21 eV above the valence-band top, in a gap of 1.09 eV.", "It was relaxed in r²SCAN in supercells of 64 and 216 sites, and from r²SCAN's structure in HSE06 and in PBEsol in 64, each at that method's own lattice constants, in a uniform background charge. Since one k-point can distort a defect in the small supercell, r²SCAN relaxed it there with 4 symmetric ones, and the force that one alone then leaves was taken out of the other two methods' relaxations. Its distances and stretching constants are given for the large supercell in r²SCAN, and for the small one in the other two.", "In each of those, force constants were calculated for the guest and its first neighbours, and for any far-moved or spin-bearing atoms and their neighbours, by moves of ±0.02 Å, with symmetry used for equivalent atoms. In r²SCAN's small supercell that was done for the nearest 20 atoms, out to about the second neighbours, and every method takes the outer ones' part from there. HSE06 and PBEsol take the change from the small supercell to the large one from r²SCAN. Further out, to about 11 Å, the change in the force constants comes from the defect's strain and the pure crystal's third-order constants.", "Each phonon's rate of scattering is the T-matrix's, which holds to all orders for one defect in an endless crystal (after Mingo and others, 2010). It's averaged over the defect's orientations, multiplied by the concentration, and added to the phonon's other rates. A rate that is given for a frequency is a weighted mean over the phonons within about 12% of it, each scaled to it as the fourth power (or within about 20% and as the square, for the pure crystal's). So near a sharp resonance it can be far from the rate at that very frequency. Mass and bonds interfere, so their separate parts don't add up to the whole. A resonance here is a frequency at which one scattering channel's phase shift rises through an odd multiple of π/2, where that channel scatters as strongly as it can. It may be sharp or very broad, and is counted only if the shift goes on by at least 0.1π before it falls back. The shifts are found with the crystal's spectrum smoothed over about 0.2% of its highest frequency, so a resonance that needs a sharper feature of that spectrum, such as a flat band's edge, isn't counted. In 200 tests on coarser grids of frequencies and wavevectors, 96% gave the same result within 3%. In the others the lowest resonance moved by up to 60%, or was found on only one grid.", "The pure crystal was relaxed in each method, at 0 K and with no thermal expansion. HSE06's was relaxed in r²SCAN with the hybrid's change in the forces and stress added, as found in a supercell of 64 atoms.", "Its harmonic force constants come from moving each atom by ±0.02 Å, in r²SCAN in a supercell of 216 atoms. HSE06's and PBEsol's are those, plus the method's own difference from r²SCAN in 64 atoms. Each supercell has one k-point, away from Γ, and a cutoff of 420 eV. The host's Ge has its d shell in the PAW core. The dipoles' long-range part has VASP's Born charges in PBEsol, and the electronic permittivity in r²SCAN from our DFT code.", "Its third- and fourth-order constants were fitted to the forces in small, randomly shaken supercells, in r²SCAN and in PBEsol. HSE06 has no fit of its own. It takes r²SCAN's, with the third order multiplied by 1.01, the ratio of the two methods' cubic forces in one shaken supercell.", "The conductivity is the lattice's alone, with three-phonon, four-phonon and natural isotope scattering, and is a mean over directions unless one is named. Relaxation times were summed over a mesh of 29,791 wavevectors, except in the three lowest branches, which our own script summed over 6,000 distinct ones that crowd towards Γ. There the three- and four-phonon rates are interpolated, with the three-phonon ones near Γ calculated on meshes two and four times as fine. For longer waves than were calculated, both are taken to fall as the square of the frequency. What the full solution of the Boltzmann equation adds to the relaxation times' result was taken from a mesh of 9,261 wavevectors, and the tunnelling between branches was added."], "known_error": "This method missed our pass mark against measurements at 300 K. For 11 impurities that give few free carriers, r²SCAN's added thermal resistivity is typically off by a factor of 1.6, either way, where the mark was 1.5. The worst three are off by 2.5 to 3, and the conductivity itself typically by 22%. Of 21 pairs of their samples that differ clearly, 15 are in the right order. A twelfth impurity gave no result. It's much worse for dopants that give free carriers. For five in Si, 3C-SiC and GaN, the measured added resistivity is typically four times r²SCAN's, and can be far more, probably because the carriers' own scattering is left out. So these values aren't those of a crystal with that many free carriers. The change in the force constants is cut off beyond the nearest atoms, in every method alike. Against r²SCAN's own forces for a frozen sound wave, on ten dopants, that put the bonds' part of the scattering off by about 10% in the middle of the acoustic band, and by a typical factor of 1.5 (2.7 at worst) at the lowest frequencies tested, either way. Against published calculations of 12 defects, r²SCAN's added resistivity is within 40% for nine. For three shallow dopants it's about two to four times smaller than theirs, which we haven't explained."}, "results": {"r²SCAN": {"mean_conductivity_at_300_K_without_free_carriers_W_per_m_K": {"pure": 128, "1e17 per cm³": 127, "1e18 per cm³": 124, "1e19 per cm³": 98.2, "1e20 per cm³": 46.8, "1e21 per cm³": 17.5}, "defects_per_cm3_that_lower_it_by": {"a tenth": 3.3e+18, "half": 4.5e+19}, "with_1e20_defects_per_cm3": {"fall_at_300_K_percent": 63, "added_thermal_resistivity_at_300_K_m_K_per_kW": 14, "conductivity_at_300_K_with_part_of_the_scattering_W_per_m_K": {"the change of mass alone": 113, "the change of the bonds alone": 48.5}, "other_conductivities_W_per_m_K": {"at 200 K": {"pure": 194, "with_defects": 65.6}, "at 400 K": {"pure": 95.0, "with_defects": 38.1}, "at 600 K": {"pure": 61.1, "with_defects": 28.7}, "with boundaries that limit free paths to 20 nm, at 300 K": {"pure": 10.5, "with_defects": 7.4}, "with boundaries that limit free paths to 100 nm, at 300 K": {"pure": 29.5, "with_defects": 14.3}, "with boundaries that limit free paths to 1000 nm, at 300 K": {"pure": 73.1, "with_defects": 25.1}}, "below_which_half_of_the_heat_is_carried_by_relaxation_times_at_300_K": {"frequency_THz": {"pure": 2.1}, "free_path_nm": {"pure": 780}}, "mean_scattering_rates_of_phonons_at_300_K_per_ns": {"0.5 THz": {"by_the_defects": 0.035, "by_their_mass_alone": 0.00077, "by_their_bonds_alone": 0.034, "in_the_pure_crystal": 0.74}, "1 THz": {"by_the_defects": 0.61, "by_their_mass_alone": 0.014, "by_their_bonds_alone": 0.59, "in_the_pure_crystal": 1.9}, "1.5 THz": {"by_the_defects": 4.0, "by_their_mass_alone": 0.087, "by_their_bonds_alone": 3.8, "in_the_pure_crystal": 2.6}, "2 THz": {"by_the_defects": 23, "by_their_mass_alone": 0.43, "by_their_bonds_alone": 21, "in_the_pure_crystal": 4.0}, "3 THz": {"by_the_defects": 83, "by_their_mass_alone": 6.8, "by_their_bonds_alone": 75, "in_the_pure_crystal": 22}, "4 THz": {"by_the_defects": 69, "by_their_mass_alone": 5.6, "by_their_bonds_alone": 62, "in_the_pure_crystal": 33}}}, "lowest_resonance": "none up to 4.8 THz, below which over 90% of the pure crystal's heat is carried", "the_guest's_neighbours": [{"to": "3 Si", "distance_Å": 2.46, "stretching_constant_eV_per_Å2": 9.9}, {"to": "1 Si", "distance_Å": 2.77, "stretching_constant_eV_per_Å2": 2.9}], "Ge's_neighbours_in_the_pure_crystal": [{"to": "4 Si", "distance_Å": 2.4, "stretching_constant_eV_per_Å2": 7.3}], "principal_stiffnesses_against_moving_that_atom_alone_eV_per_Å2": {"Nb": [6.6, 17.4, 17.4], "Ge in the pure crystal": [12.7, 12.7, 12.7]}}, "HSE06": {"mean_conductivity_at_300_K_without_free_carriers_W_per_m_K": {"pure": 133, "1e17 per cm³": 133, "1e18 per cm³": 129, "1e19 per cm³": 102, "1e20 per cm³": 49.4, "1e21 per cm³": 18.7}, "defects_per_cm3_that_lower_it_by": {"a tenth": 3.3e+18, "half": 4.6e+19}, "with_1e20_defects_per_cm3": {"fall_at_300_K_percent": 63, "added_thermal_resistivity_at_300_K_m_K_per_kW": 13, "conductivity_at_300_K_with_part_of_the_scattering_W_per_m_K": {"the change of mass alone": 118, "the change of the bonds alone": 51.1}, "other_conductivities_W_per_m_K": {"at 200 K": {"pure": 203, "with_defects": 69.8}, "at 400 K": {"pure": 99.5, "with_defects": 40.0}, "at 600 K": {"pure": 64.4, "with_defects": 30.2}, "with boundaries that limit free paths to 20 nm, at 300 K": {"pure": 10.7, "with_defects": 7.55}, "with boundaries that limit free paths to 100 nm, at 300 K": {"pure": 30.5, "with_defects": 14.6}, "with boundaries that limit free paths to 1000 nm, at 300 K": {"pure": 75.5, "with_defects": 25.6}}, "below_which_half_of_the_heat_is_carried_by_relaxation_times_at_300_K": {"frequency_THz": {"pure": 2.2}, "free_path_nm": {"pure": 810}}, "mean_scattering_rates_of_phonons_at_300_K_per_ns": {"0.5 THz": {"by_the_defects": 0.033, "by_their_mass_alone": 0.00075, "by_their_bonds_alone": 0.033, "in_the_pure_crystal": 0.68}, "1 THz": {"by_the_defects": 0.6, "by_their_mass_alone": 0.013, "by_their_bonds_alone": 0.58, "in_the_pure_crystal": 1.9}, "1.5 THz": {"by_the_defects": 3.9, "by_their_mass_alone": 0.084, "by_their_bonds_alone": 3.7, "in_the_pure_crystal": 2.6}, "2 THz": {"by_the_defects": 21, "by_their_mass_alone": 0.42, "by_their_bonds_alone": 19, "in_the_pure_crystal": 3.8}, "3 THz": {"by_the_defects": 85, "by_their_mass_alone": 6.7, "by_their_bonds_alone": 78, "in_the_pure_crystal": 22}, "4 THz": {"by_the_defects": 70, "by_their_mass_alone": 5.6, "by_their_bonds_alone": 63, "in_the_pure_crystal": 30}}}, "lowest_resonance": "none up to 4.9 THz, below which over 90% of the pure crystal's heat is carried", "the_guest's_neighbours": [{"to": "3 Si", "distance_Å": 2.46, "stretching_constant_eV_per_Å2": 10.3}, {"to": "1 Si", "distance_Å": 2.79, "stretching_constant_eV_per_Å2": 2.9}], "Ge's_neighbours_in_the_pure_crystal": [{"to": "4 Si", "distance_Å": 2.4, "stretching_constant_eV_per_Å2": 7.7}], "principal_stiffnesses_against_moving_that_atom_alone_eV_per_Å2": {"Nb": [7.1, 17.6, 17.6], "Ge in the pure crystal": [13.1, 13.1, 13.1]}}, "PBEsol": {"mean_conductivity_at_300_K_without_free_carriers_W_per_m_K": {"pure": 107, "1e17 per cm³": 107, "1e18 per cm³": 104, "1e19 per cm³": 85.2, "1e20 per cm³": 42.8, "1e21 per cm³": 16.5}, "defects_per_cm3_that_lower_it_by": {"a tenth": 3.9e+18, "half": 5.5e+19}, "with_1e20_defects_per_cm3": {"fall_at_300_K_percent": 60, "added_thermal_resistivity_at_300_K_m_K_per_kW": 14, "conductivity_at_300_K_with_part_of_the_scattering_W_per_m_K": {"the change of mass alone": 96.7, "the change of the bonds alone": 43.9}, "other_conductivities_W_per_m_K": {"at 200 K": {"pure": 168, "with_defects": 60.5}, "at 400 K": {"pure": 77.5, "with_defects": 34.3}, "at 600 K": {"pure": 48.1, "with_defects": 25.3}, "with boundaries that limit free paths to 20 nm, at 300 K": {"pure": 9.7, "with_defects": 6.72}, "with boundaries that limit free paths to 100 nm, at 300 K": {"pure": 26.1, "with_defects": 12.6}, "with boundaries that limit free paths to 1000 nm, at 300 K": {"pure": 61.0, "with_defects": 22.3}}, "below_which_half_of_the_heat_is_carried_by_relaxation_times_at_300_K": {"frequency_THz": {"pure": 1.9}, "free_path_nm": {"pure": 840}}, "mean_scattering_rates_of_phonons_at_300_K_per_ns": {"0.5 THz": {"by_the_defects": 0.046, "by_their_mass_alone": 0.00096, "by_their_bonds_alone": 0.045, "in_the_pure_crystal": 0.9}, "1 THz": {"by_the_defects": 0.8, "by_their_mass_alone": 0.018, "by_their_bonds_alone": 0.78, "in_the_pure_crystal": 2.1}, "1.5 THz": {"by_the_defects": 5.3, "by_their_mass_alone": 0.12, "by_their_bonds_alone": 5.0, "in_the_pure_crystal": 2.7}, "2 THz": {"by_the_defects": 40, "by_their_mass_alone": 0.86, "by_their_bonds_alone": 37, "in_the_pure_crystal": 7.5}, "3 THz": {"by_the_defects": 80, "by_their_mass_alone": 7.1, "by_their_bonds_alone": 79, "in_the_pure_crystal": 34}, "4 THz": {"by_the_defects": 73, "by_their_mass_alone": 5.3, "by_their_bonds_alone": 71, "in_the_pure_crystal": 35}}}, "lowest_resonance": "none up to 4.4 THz, below which over 90% of the pure crystal's heat is carried", "the_guest's_neighbours": [{"to": "3 Si", "distance_Å": 2.45, "stretching_constant_eV_per_Å2": 9.8}, {"to": "1 Si", "distance_Å": 2.74, "stretching_constant_eV_per_Å2": 2.8}, {"to": "3 Ge", "distance_Å": 3.14, "stretching_constant_eV_per_Å2": 0.7}], "Ge's_neighbours_in_the_pure_crystal": [{"to": "4 Si", "distance_Å": 2.41, "stretching_constant_eV_per_Å2": 7.2}], "principal_stiffnesses_against_moving_that_atom_alone_eV_per_Å2": {"Nb": [7.4, 16.6, 16.6], "Ge in the pure crystal": [12.0, 12.0, 12.0]}}}, "agreement": "At 300 K, 1e20 of these defects per cm³ lower the mean conductivity by 63% in r²SCAN, 63% in HSE06 and 60% in PBEsol. So the methods agree closely on the added resistivity, whose largest value is 1.10 times the smallest. Beside that of the Ge that it replaces, the guest's mean stiffness is 9% higher in r²SCAN, 7% higher in HSE06 and 13% higher in PBEsol. In every method the change of the bonds alone scatters more than that of mass. None of them has a resonance in the range that was searched.", "structure": {"host": {"cell_in_Å": {"r²SCAN": {"a": 5.553}, "HSE06": {"a": 5.546}, "PBEsol": {"a": 5.56}}, "sites_in_r²SCAN": [["Ge", "4a", 0.0, 0.0, 0.0], ["Si", "4c", 0.25, 0.25, 0.25]], "starting_structure": "a calculated one from the Materials Project"}, "the_guest's_place_in_r²SCAN_as_fractions_of_the_cell": [0.09, 0.91, 0.09], "nearby_atoms_in_r²SCAN_in_Å_from_the_guest_with_x_along_a_and_y_in_the_plane_of_a_and_b": [["Nb", 0.0, 0.0, 0.0], ["Si", 0.89, 2.12, 0.89], ["Si", -2.12, -0.89, 0.89], ["Si", 0.89, -0.89, -2.12], ["Si", -1.6, 1.6, -1.6], ["Ge", 2.23, 0.51, 2.23], ["Ge", -0.51, -2.23, 2.23], ["Ge", 2.23, -2.23, -0.51], ["Si", 0.87, -0.87, 3.66], ["Si", 3.66, -0.87, 0.87], ["Si", 0.87, -3.66, 0.87], ["Ge", 2.35, 3.36, -0.53], ["Ge", -3.36, -2.35, -0.53], ["Ge", -0.53, -2.35, -3.36], ["Ge", 2.35, 0.53, -3.36], ["Ge", -3.36, 0.53, 2.35], ["Ge", -0.53, 3.36, 2.35]]}, "notes": {"on all the methods": ["These values are for this defect alone, spread at random, with no clusters or precipitates. The higher concentrations may be far more than the crystal can dissolve.", "A charged defect comes with free carriers or with other defects that balance its charge, and their own scattering is left out, as is any heat that carriers conduct. For a shallow dopant, the free carriers can scatter more than the dopant does.", "In r²SCAN the guest has moved 0.9 Å off the site of the Ge that it replaces, so it isn't a plain substitution.", "Spin–orbit coupling is left out.", "In r²SCAN, the added resistivity at 1e20 per cm³ changes by 1.4% without the finest mesh of wavevectors, by relaxation times, and by 1.7% if the second neighbours' own force constants come from the strain alone.", "In the small supercell, one k-point leaves a force of up to 0.22 eV/Å in r²SCAN on the structure that was relaxed with several. So the defect feels its periodic images strongly there, and the other methods' differences from r²SCAN are less sure.", "The real material's atoms are disordered, which scatters phonons strongly. This ordered model conducts much better, so a defect lowers its conductivity by a larger share.", "The pure crystal's own force constants and scattering rates were calculated once beforehand, in 105 core-hours, which the runs below leave out.", "VASP prints its BRMIX warning once in a charged cell's first, rough run, since that starts from neutral atoms' density. That one is harmless."], "on r²SCAN": ["Left free, it lost some of the symmetry of r²SCAN's structure in the small supercell, but gained only 3 meV by that. The single k-point lacks that symmetry too and is the likely cause, so it was relaxed again with the symmetry held, and that is the structure used."], "on PBEsol": ["Left free, it lost some of the symmetry of r²SCAN's structure in the small supercell, but gained only 3 meV by that. The single k-point lacks that symmetry too and is the likely cause, so it was relaxed again with the symmetry held, and that is the structure used."]}, "run_times": ["r²SCAN relaxation in VASP, 3 runs (64 to 216 atoms): 353 to 1,080 s each on 32 vCPUs (AMD EPYC).", "r²SCAN relaxation in VASP (64 atoms): 43 s on 16 vCPUs (AMD EPYC).", "r²SCAN force constants in VASP (64 atoms): 979 s on 16 vCPUs (AMD EPYC).", "the change in the force constants, and the supercell's stability, 4 runs: 1 to 2 s each on 4 vCPUs (AMD EPYC, Intel Xeon).", "r²SCAN force constants in VASP, 4 runs (216 atoms): 1,110 to 1,501 s each on 32 vCPUs (AMD EPYC, Intel Xeon).", "the change in the force constants, matched between the supercells, 3 runs: 1 to 2 s each on 4 vCPUs (AMD EPYC).", "the T-matrix, and the Boltzmann equation in phono3py, 3 runs: 371 to 482 s each on 16 vCPUs (AMD EPYC, Intel Xeon).", "the scattering's phase shifts, for any resonances, 3 runs: 52 to 82 s each on 16 vCPUs (AMD EPYC, Intel Xeon).", "HSE06 relaxation in VASP (64 atoms): 333 s on 16 vCPUs (AMD EPYC).", "HSE06 force constants in VASP (64 atoms): 1,866 s on 16 vCPUs (AMD EPYC).", "PBEsol relaxation in VASP, 2 runs (64 atoms): 80 to 100 s each on 16 vCPUs (AMD EPYC).", "PBEsol force constants in VASP (64 atoms): 457 s on 16 vCPUs (AMD EPYC)."]}